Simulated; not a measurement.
{"formula": "PrNiGe2", "space_group": "Cmcm", "property": "electron–phonon coupling and superconductivity", "method": {"name": "Harmonic phonons and their coupling to the electrons by linear response in r²SCAN, without spin–orbit coupling, and then the isotropic Eliashberg equations, with an assumed μ* of 0.13, the conventional value (arXiv:cond-mat/9604124), which we take at the phonons' root mean square energy", "program": "our DFT code", "known_error": "In our tests on 39 superconductors it gave 0.3 to 5.5 times the measured transition temperature, and typically 1.3 times, on 20 its λ was typically 1.5 times the value inferred from experiment, and a few metals that hardly superconduct, or don't, got transitions of up to 12 K, but no crystal in those tests has 4f moments."}, "notes": ["The mesh of phonons stands for a supercell 13 Å wide. The electrons' smearing of 0.4 eV, with which the phonons were calculated, can hide a weak charge-density wave. For the sums over the Fermi surface, the phonons and their coupling were interpolated onto a much denser mesh.", "The 4f moments of Pr, which would break the pairs and could remove any transition, are left out.", "In our test, V and two compounds of Ni got three to five times their measured transitions, and other crystals that are rich in V, Cr or Ni may too.", "A transition temperature of zero means that none was found down to 0.1 K.", "Our own script gets the gap at 0 K, which is Δ and not 2Δ, from the isotropic transition by Mitrović's fit, the coherence length from that gap, and the penetration depth from λ and the plasma energy, as means over directions for a crystal without defects.", "The remaining notes are on the crystal's structure and ground state.", "Pr is calculated as trivalent, with its 4f electrons held in the core, so their moment and levels are left out. Its PAW file is pslibrary's, regenerated with an added f projector that was set by agreement with VASP."], "caution": "Some of these results are doubtful; see the notes after them.", "structure": {"cell": {"a": 4.27, "b": 16.732, "c": 4.214}, "sites": [["Pr", "4c", 0, 0.1083, 0.25], ["Ni", "4c", 0, 0.3172, 0.25], ["Ge", "4c", 0, 0.4568, 0.25], ["Ge", "4c", 0, 0.7497, 0.25]], "relaxed_in": "r²SCAN", "starting_structure": "a calculated one from the Materials Project"}, "values": {"electron_phonon_coupling_lambda": 0.4, "lambda_by_the_element_that_moves": {"Pr": 0.12, "Ni": 0.08, "Ge": 0.2}, "three_lowest_branches_share_of_lambda_percent": 17, "most_strongly_coupled_share_of_the_zone_that_gives_half_of_lambda_percent": 40, "superconducting_temperature_without_4f_moments_K": 0.28, "superconducting_temperature_at_other_mu_star_without_4f_moments_K": {"0.10": 0.67, "0.16": 0}, "superconducting_temperature_anisotropic_without_4f_moments_K": 0.39, "superconducting_temperature_by_mcmillans_formula_without_4f_moments_K": 0.32, "superconducting_temperature_by_allen_and_dynes_formula_without_4f_moments_K": 0.33, "superconducting_gap_without_4f_moments_meV": 0.043, "london_penetration_depth_without_4f_moments_nm": 52, "coherence_length_without_4f_moments_nm": 2000, "sommerfeld_coefficient_with_phonon_enhancement_mJ_per_K2_per_mol_of_formula_units": 5.5, "states_of_both_spins_at_fermi_level_per_eV_per_atom": 0.42, "plasma_energy_eV": 4.5, "root_mean_square_fermi_speed_1e6_m_per_s": 0.59, "coupling_weighted_logarithmic_mean_phonon_energy_meV": 15, "coupling_weighted_root_mean_square_phonon_energy_meV": 17, "lambda_times_mean_square_phonon_energy_meV2": 120, "phonon_energy_below_which_half_of_lambda_lies_meV": 15, "highest_phonon_energy_meV": 33}, "ground_state": {"method": "r²SCAN", "program": "our DFT code", "energy_above_hull_meV_per_atom": 0, "magnetic_order_without_4f_moments": "none"}, "notes_on_the_results": {"notes": ["The anisotropic transition temperature is from equations that let the gap vary over the Fermi surface, and follow the density of states away from the Fermi level. At a quarter of that temperature, the middle 90% of the states at the Fermi level have gaps of 0.026 to 0.077 meV, a spread of 95% of their mean. With a transition under 1 K, that spread is unsure, and isn't among the values.", "With an eighth of the points on the mesh for the Fermi surface, λ comes out 2% lower, and the transition within 0.1 K. The full mesh's density of states is within 3% of the converged one. The phonons' own mesh wasn't refined. The phonons were calculated directly at none of the wavevectors that would double the primitive cell, so an instability there could be missed.", "A run warned that the anisotropic equations gave gaps of both signs. An assumed μ* can then stand for too little repulsion, so their transition temperature may be too high."]}, "run_times": {"this_property": ["Our DFT code, r²SCAN single point, 2 runs (8 atoms): 12 s (64 k-points) and 36 s (576 k-points) on 4 vCPUs (Intel Xeon).", "Our DFT code, r²SCAN relaxation (8 atoms, 280 k-points, 4 steps): 6 s on 16 vCPUs (AMD EPYC).", "Our DFT code, r²SCAN DFPT electron–phonon coupling with its ground state, Boltzmann resistivity and Eliashberg equations (8 atoms, 405 k-points, 15-point q-mesh, 7,680-point fine k- and q-mesh): 26 min on 60 vCPUs (Intel Xeon).", "Together these used 27 vCPU-hours."]}}